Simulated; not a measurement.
{"property": "migration barrier, by several methods", "host": "In2O3", "host_structure": "bixbyite", "defect": "interstitial W", "charge": 4, "unpaired_electrons": 0, "definition": "The highest point of the lowest path that was found on which the guest can travel without end in at least one direction, counted from the defect's lowest form (a form is a relaxed local minimum), at a fixed charge and spin. As for diffusion in equilibrium, the path needn't pass through that form, though a guest that starts there has to get out of it first. The guest may take a host atom's site while that atom stays beside it (within 3.3 Å for the lowest form, unless the path has a lower one, and about 4.7 Å on the way, or 0.3 Å more in the larger cell). It leaves out the energy to form the defect, and any trapping at others. That path is r²SCAN's, for travel in all three dimensions. A rough first look in r²SCAN tried the charges +6, +5, +4, +3 and +2, and set aside +3 and +2, for which it had no lowest form that held its carriers. This one was taken as the lowest of the rest over part of the gap. It needn't be the stable one at a given Fermi level.", "in_every_method": "The structures are r²SCAN's, in fixed supercells on the host's r²SCAN lattice, and the other methods' values are at those. A method shares the doubts of those that it builds on. There is no zero-point, thermal or spin–orbit term, and the two functionals have no added dispersion term. The values are for supercells with no spin polarisation, and a state with opposite moments on two parts of the defect can be lower. A charged cell has a uniform background, and no correction, which would nearly cancel in a barrier.", "check_against_measurements": "The only measured barriers of interstitials in oxides were of H, Li and He in TiO₂, SnO₂ and In₂O₃. The methods agreed far better with each other than with those. The search can miss a lower form or path, which no later method would mend, and a measured barrier can include trapping or be along a harder direction.", "methods": [{"method": "r²SCAN", "program": "dft", "how": "Plane-wave PAW DFT, on the host's r²SCAN lattice, with the supercell fixed and all atoms free. Forms were relaxed from many starts and joined by climbing-image elastic bands, in r²SCAN at 420 eV, in 80 sites with one mean-value k-point. The search then went on from its low forms and hops in 320 sites with one mean-value k-point. In all it took 462 relaxations and 285 bands in r²SCAN. r²SCAN's barrier is from single points on the deciding structures, at 520 eV with 2×2×2 k-points. Those runs were made earlier, and aren't among the times below.", "known_error": "It missed 5 measured barriers in oxides by 0.42 eV on average (at worst 1.16 too low).", "doubts": ["Some of these results are doubtful; see the notes after them."], "barrier_eV": 1.94, "notes_on_the_results": {"doubts": ["In r²SCAN a form with the displaced host atom further from the guest, or the host further rearranged, lies up to 1.2 eV below the lowest compact form. It isn't the zero here, so the barrier may be too low by that much, or the defect may break up before it travels.", "If the spin changes on the way, to 2 unpaired electrons, the barrier in r²SCAN could be as low as 1.58 eV. The crossing between the spins wasn't calculated.", "If the spin changes on the way, to 2 unpaired electrons, the barrier in HSE06 could be as low as 1.50 eV. The crossing between the spins wasn't calculated. That was in the earlier runs, in which HSE06 also relaxed the structures."]}}, {"method": "HSE06", "program": "dft", "how": "r²SCAN's value, plus the change from r²SCAN to HSE06 in self-consistent single points, in 80 sites at 520 eV with one mean-value k-point.", "known_error": "It missed 5 measured barriers in oxides by 0.44 eV on average (at worst 1.17 too low).", "barrier_eV": 1.92}, {"method": "RPA+ on r²SCAN's orbitals", "program": "dft", "how": "r²SCAN's value, plus the change from r²SCAN to exact exchange with random-phase correlation and a local short-range correction, evaluated once on r²SCAN's orbitals. That is for the whole cell of 80 sites at 500 eV, without the cores' correlation, at the one k-point (½, ½, 0).", "known_error": "It missed 5 measured barriers in oxides by 0.47 eV on average (at worst 1.16 too low). Another k-point moved its change by up to 0.24 eV in a test with a small gap, and by 0.03 or less in four others.", "barrier_eV": 1.95, "each_run_with_its_scf": ["23.1 minutes on 32 vCPUs, with 21 GiB", "22.6 minutes on 32 vCPUs, with 21 GiB"]}, {"method": "RPA+ on HSE06's orbitals", "program": "dft", "how": "HSE06's value, plus the change from HSE06 to exact exchange with random-phase correlation and a local short-range correction, evaluated once on HSE06's orbitals. That is for the whole cell of 80 sites at 500 eV, without the cores' correlation, at the one k-point (½, ½, 0).", "known_error": "It missed 5 measured barriers in oxides by 0.47 eV on average (at worst 1.16 too low). Other k-points moved its change by up to 0.05 eV in five hops in Si and Ge.", "barrier_eV": 1.96, "each_run_with_its_scf": ["27.4 minutes on 32 vCPUs, with 28 GiB", "35.4 minutes on 32 vCPUs, with 28 GiB"]}, {"method": "CCSD(T) embedded in RPA+", "program": "dft", "how": "The value in RPA+ on HSE06's orbitals, plus the change when coupled cluster with singles, doubles and perturbative triples replaces it for a region around the defect, in the same cell and at the same k-point. It keeps about 8 to 11 virtual natural orbitals for each occupied one, with an MP2 correction for more. The rest of the crystal stays in RPA+.", "known_error": "It missed 5 measured barriers in oxides by 0.46 eV on average (at worst 1.13 too low). A larger region or more virtual orbitals moved it by up to 0.03 eV in five simple closed-shell hops.", "why_null": "It wasn't run, since a region of whole shells, with all the nearest neighbours of the atoms that change, would have over about 48 occupied orbitals, the limit that was set for these machines' memory.", "barrier_eV": null}], "structures": {"about": "r²SCAN's places in the smaller cell, in Å, of the atoms near the change, at the minimum and then at the saddle, where like atoms are paired by nearness. The saddle needn't lie beside the minimum, so the arrows needn't show a single hop, and an atom's periodic image may be nearer to the guest than the place that is shown.", "unit_cell_ang": [[10.157, 0.0, 0.0], [0.0, 10.157, 0.0], [0.0, 0.0, 10.157]], "supercell_ang": [[0.0, 10.157, 0.0], [10.157, 0.0, 0.0], [0.0, 0.0, -10.157]], "atoms": ["W 0.00 0.00 0.00 → -0.57 -0.69 -0.32", "O -2.34 -2.38 -0.05 → -1.89 -1.79 0.50", "In -1.55 -1.50 1.65 → -1.30 -1.30 2.46", "O 0.45 0.50 1.70 → 0.20 0.17 1.74", "O 0.60 -1.71 -0.33 → 0.94 -1.74 -0.14", "O -1.74 0.58 -0.30 → -1.99 0.59 -0.53", "O 0.05 0.32 -2.07 → -0.01 0.11 -1.94", "O 0.16 -2.28 2.55 → 0.36 -2.46 2.73", "O -2.39 0.20 2.51 → -2.54 0.35 2.58", "In -3.88 -3.48 0.98 → -3.81 -3.41 1.08", "O -1.84 -2.18 4.62 → -1.83 -2.11 4.41", "In -3.55 -0.97 -1.24 → -3.57 -0.82 -1.33", "In -0.91 -3.11 -1.57 → -0.80 -3.13 -1.72", "O -2.30 -1.84 -2.72 → -2.37 -1.87 -2.80", "O 2.73 0.09 -0.32 → 2.86 0.12 -0.35", "O -5.09 -2.22 -0.40 → -4.82 -2.23 -0.40", "O 0.43 2.79 0.07 → 0.43 2.81 0.08", "O -2.21 -4.40 1.99 → -2.18 -4.38 1.97", "In -3.50 -0.84 4.02 → -3.65 -0.75 4.05", "In 1.89 -0.95 -2.02 → 1.96 -0.97 -1.92", "In -0.94 2.26 -1.61 → -0.91 2.20 -1.50", "In -0.85 -3.84 3.65 → -0.81 -3.98 3.66", "O -4.45 -1.81 2.33 → -4.48 -1.79 2.37", "In 2.15 1.82 1.02 → 1.96 1.65 0.98", "In -1.03 1.42 3.71 → -1.03 1.49 3.67", "In 1.69 -0.88 3.27 → 1.73 -0.86 3.21", "O 0.50 0.16 4.75 → 0.46 0.15 4.74", "O 0.11 -4.51 -0.37 → 0.14 -4.52 -0.41"]}, "run_times": ["r²SCAN single point, in the DFT code, 2 runs (81 atoms): 10 s each on 16 vCPUs (AMD EPYC).", "HSE06 single point, in the DFT code, 2 runs (81 atoms): 49 to 54 s each on 16 vCPUs (AMD EPYC).", "RPA+ single point on r²SCAN's orbitals, in the DFT code, 2 runs (81 atoms): 1,360 to 1,388 s each on 32 vCPUs (AMD EPYC).", "RPA+ single point on HSE06's orbitals, in the DFT code, 2 runs (81 atoms): 1,645 to 2,127 s each on 32 vCPUs (AMD EPYC)."]}